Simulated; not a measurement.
{"formula": "CsTl2InCl4", "space_group": "P2/m", "property": "effective masses", "method": {"name": "r²SCAN+rVV10 without spin–orbit coupling or phonons, as the bare bands' conductivity masses, averaged over each edge's carriers at 300 K", "program": "The DFT code and BoltzTraP2 26.3.1", "known_error": "Without spin–orbit coupling, masses in compounds of Tl, Pb, Bi, Po or At can be far off, and in our tests on two lead chalcogenides were about four times the measured ones or more."}, "notes": ["A carrier's mass is the harmonic mean over directions.", "The distance to the next band is the least at one k-point, among the states within 0.1 eV of the edge.", "Spin–orbit coupling on its heavy atoms can change the masses markedly.", "Coordinates of k are in the reciprocal axes of the conventional cell.", "The remaining notes are on the crystal's structure and ground state.", "Without spin–orbit coupling, the gap in r²SCAN+rVV10 of a halide of Tl or Pb is typically about 10% too narrow.", "With spin–orbit coupling a gap in r²SCAN+rVV10 is usually too narrow, so it needn't be nearer the real one than the gap without."], "values": {"electron_mass_mₑ": 0.45, "electron_masses_by_direction_mₑ": {"along [101]": 0.32, "along b": 0.34, "along [10−1]": 1.7}, "electron_density_of_states_mass_mₑ": 0.85, "effective_density_of_conduction_states_at_300_K_per_cm3": 2e+19, "conduction_bottom_at": "Γ", "distance_to_the_next_conduction_band_eV": 0.4, "hole_mass_mₑ": 0.51, "hole_masses_by_direction_mₑ": {"along b": 0.49, "at 14° from [10−1]": 0.5, "at 14° from [101]": 0.54}, "hole_density_of_states_mass_mₑ": 0.62, "effective_density_of_valence_states_at_300_K_per_cm3": 1.2e+19, "valence_top_at": "zone-boundary point k = (0.5, 0.5, −0.5)", "distance_to_the_next_valence_band_eV": 0.8}, "structure": {"cell": {"a": 7.931, "b": 4.6, "c": 7.968, "beta": 109.52}, "sites": [["Cs", "1a", 0, 0, 0], ["Tl", "1f", 0, 0.5, 0.5], ["Tl", "1g", 0.5, 0, 0.5], ["In", "1e", 0.5, 0.5, 0], ["Cl", "2m", 0.2579, 0, 0.7444], ["Cl", "2n", 0.2654, 0.5, 0.2638]], "relaxed_in": "r²SCAN+rVV10", "starting_structure": "a calculated one from the Alexandria database"}, "ground_state": {"method": "r²SCAN+rVV10", "program": "dft", "energy_above_hull_meV_per_atom": 93, "magnetic_order": "none"}, "notes_on_the_results": {"notes": ["The conduction band comes within 0.02 eV of its bottom at the zone-boundary point k = (0.5, 0.5, −0.5) too."]}, "run_times": {"this_property": ["r²SCAN+rVV10 single point with band energies, 5 runs (8 atoms, 32 k-points): from 3 s (bands at 64 k-points) to 26 s (bands at 320 k-points) on 16 vCPUs, summing to 54 s.", "r²SCAN+rVV10 single point with band energies (8 atoms, 32 k-points, bands at 40 k-points): 20 s on 4 vCPUs (Intel Xeon).", "BoltzTraP2, band interpolation and Boltzmann transport (8 atoms, 3 bands, 596 irreducible k-points): 33 s on 4 vCPUs (AMD EPYC).", "Together these used 18 vCPU-minutes."]}}